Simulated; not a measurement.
{"formula": "Ta4AlC3", "space_group": "P6_3/mmc", "property": "relaxed structure and ground state", "method": {"name": "rev-vdW-DF2", "program": "VASP 6.6.1", "in_general": "The crystal is relaxed with density functional theory in VASP, a plane-wave PAW code, using rev-vdW-DF2, a nonlocal van der Waals functional, with spin. DFT starts from a learned potential's guess (PET-MAD or PET-OMat) where that lies near the starting structure, and from the starting structure too where the guess goes far. A few collinear magnetic orders are tried wherever a moment survives, and the relaxation keeps the starting symmetry unless such an order lowers it. All this is at 0 K, for perfectly ordered crystals, without zero-point energy, spin–orbit coupling or a Hubbard U. VASP gives the energies, forces and stresses, and our own optimiser moves the atoms and the cell, with the stress corrected for the finite cutoff.", "caveats": ["Two forms have this group. This is β, with some Ta in trigonal prisms of C, and α is calculated apart."]}, "structure": {"cell": {"a": 3.09, "c": 24.627}, "sites": [["Ta", "4f", "1/3", "2/3", 0.0547], ["Ta", "4f", "1/3", "2/3", 0.6594], ["Al", "2c", "1/3", "2/3", 0.25], ["C", "2a", 0, 0, 0], ["C", "4e", 0, 0, 0.1103]], "relaxed_in": "rev-vdW-DF2", "starting_structure": "a calculated one from the Materials Project", "before_relaxation": {"space_group": "P6_3/mmc", "cell": {"a": 3.108, "c": 24.682}, "sites": [["Ta", "4f", "1/3", "2/3", 0.0546], ["Ta", "4f", "1/3", "2/3", 0.6592], ["Al", "2c", "1/3", "2/3", 0.25], ["C", "2a", 0, 0, 0], ["C", "4e", 0, 0, 0.1103]]}}, "values": {"volume_Å3_per_atom": 12.73, "density_g_per_cm3": 12.83, "formation_energy_eV_per_atom": -0.564, "band_gap_eV": 0.0, "magnetic_order": "none"}, "notes_on_the_results": {"notes": ["Relaxed Ta₄AlC₃: space group P6_3/mmc, 16 atoms in the primitive cell, 12.73 Å³ per atom, 12.83 g/cm³", "Neighbours: Ta1 has 6 C (3 at 2.24 and 3 at 2.25 Å) and 12 Ta (6 at 3.09, 3 at 3.14 and 3 at 3.23 Å) [TaC₆ trigonal prism]. Ta2 has 3 C at 2.16 Å, 3 Al at 2.86 Å and 9 Ta (6 at 3.09 and 3 at 3.14 Å). Al has 6 Ta at 2.86 Å and 6 Al at 3.09 Å [anticuboctahedron]. C1 has 6 Ta at 2.24 Å. C2 has 6 Ta (3 at 2.16 and 3 at 2.25 Å).", "Formation energy: −0.564 eV per atom, from bcc Ta (space group Im-3m), fcc Al (space group Fm-3m) and graphite (space group P6_3/mmc).", "Magnetism: no moments. No lower state came from starting with parallel spins.", "Band gap (rev-vdW-DF2): none, so it is a metal. Its electrons could fill whole bands, but these overlap the next by at least 1.57 eV. The density of states at the Fermi level, averaged over about 0.1 eV, is 0.27 per eV per atom."]}, "run_times": {"this_calculation": ["The learned potential PET-MAD, first guess at the structure, which DFT may not use (16 atoms): 8 s on 4 vCPUs (AMD EPYC).", "VASP, rev-vdW-DF2 single point, 4 runs (16 atoms): from 46 s (36 k-points, spin-polarised, light settings) to 2.4 min (200 k-points, spin-polarised, light settings) on 32 vCPUs, summing to 5.6 min.", "The learned potential PET-OMat, finite-difference Hessian to precondition DFT's relaxation, 2 runs (16 atoms): 10 s each on 4 vCPUs (AMD EPYC).", "VASP, rev-vdW-DF2 relaxation, 2 runs (16 atoms, 4 steps): 4.3 min (200 k-points) and 7.5 min (338 k-points) on 32 vCPUs (AMD EPYC).", "VASP, rev-vdW-DF2 single point with band energies (16 atoms, 338 k-points, bands at 90 k-points): 3.0 min on 32 vCPUs (Intel Xeon).", "Together these used 11 vCPU-hours."]}}